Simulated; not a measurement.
{"pair": "Cu–W", "atomic_numbers": [29, 74], "series": ["Short-range repulsion between Cu and another atom", "Short-range repulsion between W and another atom"], "about": "The energy of two neutral atoms as they're pushed together, over that of the separate atoms in the same method. It sets how an ion scatters and slows in plasma etching, sputtering and implantation. Each value is that of the lowest electronic state found with the nuclei at rest. A real collision can be too fast to stay in that state, and can eject electrons, and in a solid the neighbours change the last few eV.", "method": "All-electron calculations in PySCF, spin-unrestricted, with scalar relativity (spin-free X2C), Gaussian nuclei, density fitting and no spin–orbit coupling. The basis is Dyall's uncontracted all-electron triple-zeta one, to which we added even-tempered diffuse functions, and d and f functions in its gaps. It has no counterpoise correction. Of the functionals, r²SCAN is the main one, and only ωB97M-V has a term for dispersion.", "search": "At each distance r²SCAN searched the spins and the numbers of filled σ, π, δ and φ orbitals, in the like double-zeta basis, with real orbitals and the symmetry C2v. It moved one electron at a time, tried the neighbouring distances' configurations and orbitals, and tried opposite spins on the two atoms. The other methods ranked up to twelve of its configurations within 2 eV of its lowest, in that basis. Its own lowest few and each of theirs were then run in the triple-zeta basis, where each method gives its lowest. They all start from r²SCAN's orbitals, so they can miss a state that it puts higher or lacks, as where Hartree–Fock would part the two spins further, or slide into another of the same symmetry. No solution's stability was tested, so one may be a saddle point, and too high. For each free atom, up to eight within 2 eV were run in every method. A d-block atom was also run from every high-spin filling of its s and d orbitals, and of their hybrids. Under about 100 eV, Hartree–Fock then made a like search of its own for the pair, and gives the lower of its two results. MP2 and CCSD(T) weren't run on that search's states.", "correlated_methods": "CCSD(T) is unrestricted MP2 in the triple-zeta basis, plus the difference between CCSD(T) and MP2 in the double-zeta one, without its highest empty orbitals. For the pair it's the lowest over the configurations that are lowest in r²SCAN, ωB97M-V or MP2. A run with an amplitude over 0.6 has broken down, and isn't counted, for the pair or for an atom. CCSD(T) also needs the same Hartree–Fock determinant in both bases. So under 100 eV it isn't given where a jump in the difference between their MP2 correlation energies suggests otherwise, as at about 0.2% of points. MP2 and CCSD(T) correlate the outer 37 of the 103 electrons, and are given only at distances where a gap still lies between those and the rest. In MP2 tests of four heavy pairs that freeze shallow shells, that raised the repulsion by up to 4% at 20 to 110 eV, and by up to 16% at a few eV.", "formulas": "ZBL, Kr–C and Molière aren't calculations of this pair. They're the general screened Coulomb formulas that simulators of sputtering and implantation use, with the last two on Firsov's screening length, as in SDTrimSP's manual (Mutzke et al., report IPP 2019-02).", "numerical_checks": "A sample of 89 pairs was searched again, about twice as widely. Atoms with open d shells are the hardest to search, and there is one such atom in 39 of those pairs, and two in 14. Of the sample's 1845 distances, the second search was over 0.05 eV lower at 5 (at worst by 0.08 eV, for Mg–La at 2.2 Å, or 4% of its energy of 2.11 eV), and the first at 4 (at worst by 0.12 eV, for Br–Zr at 2 Å, or 7.1% of its energy of -1.67 eV). At 24 test geometries of 12 pairs, a much finer grid, exact integrals on the same density, and dropping fewer nearly dependent functions each moved r²SCAN's repulsion by at most 0.004 eV, and at most 0.7%.", "lab_check": "This sort of pair hasn't been checked against measurements, which we have only for pairs of noble gases. Pairs of noble gases missed our check against 26 curves of 14 pairs, which were fitted to the scattering of fast beams between 1954 and 1974, and mostly come from one review (Leonas, Sov. Phys. Usp. 15, 266 (1973)). At the middles of those curves, from 0.4 to 78 eV, r²SCAN's closest approach is off by a mean 5.4% (the mark was 5%, the signed mean is +3.7% and the worst 13%), CCSD(T)'s by 5.4% and the ZBL formula's by 9.7%. In its changes between pairs, of a mean 0.61 Å, r²SCAN is off by 21% (the mark was a third), with the right sign in 219 of the 222 over 0.1 Å.", "doubts": ["All the methods lack spin–orbit coupling, which is strong in W. In rough tests of six pairs with W, Pt, Pb or Bi (smeared r²SCAN without spin, in the double-zeta basis), it raised the repulsion by 8 to 48% at 2 to 5 eV, and moved it by up to 5% near 35 eV, and by at most 0.6% over 200 eV. So the last few eV are probably too low, and the free atom's spin needn't be the real one's.", "Some of these results are doubtful; see the notes after them."], "free_atoms_in_r²SCAN": {"Cu": {"spin": 1, "highest_filled_level_eV": -4.91}, "W": {"spin": 6, "highest_filled_level_eV": -4.3}}, "energies_eV": [{"distance_Å": 0.35, "r²SCAN": 7595.8, "LDA": 7579.0, "PBE0": 7591.4, "ωB97M-V": 7594.8, "Hartree–Fock": 7594.9, "MP2": 7598.4, "CCSD(T)": 7597.5, "ZBL": 8395.1, "Kr–C": 7699.5, "Molière": 8679.3}, {"distance_Å": 0.4, "r²SCAN": 5113.7, "LDA": 5101.1, "PBE0": 5110.5, "ωB97M-V": 5113.1, "Hartree–Fock": 5112.3, "ZBL": 5798.9, "Kr–C": 5279.7, "Molière": 6223.4}, {"distance_Å": 0.45, "r²SCAN": 3568.0, "LDA": 3557.8, "PBE0": 3565.8, "ωB97M-V": 3568.0, "Hartree–Fock": 3567.7, "ZBL": 4118.3, "Kr–C": 3717.1, "Molière": 4558.6}, {"distance_Å": 0.5, "r²SCAN": 2557.7, "LDA": 2549.3, "PBE0": 2556.2, "ωB97M-V": 2558.1, "Hartree–Fock": 2558.1, "ZBL": 2991.4, "Kr–C": 2674.9, "Molière": 3391.9}, {"distance_Å": 0.6, "r²SCAN": 1363.7, "LDA": 1357.8, "PBE0": 1363.4, "ωB97M-V": 1365.0, "Hartree–Fock": 1366.5, "ZBL": 1663.3, "Kr–C": 1459.4, "Molière": 1941.3}, {"distance_Å": 0.7, "r²SCAN": 737.0, "LDA": 733.0, "PBE0": 737.1, "ωB97M-V": 738.0, "Hartree–Fock": 738.4, "MP2": 737.2, "CCSD(T)": 736.9, "ZBL": 974.8, "Kr–C": 839.7, "Molière": 1145.8}, {"distance_Å": 0.8, "r²SCAN": 414.3, "LDA": 411.4, "PBE0": 414.6, "ωB97M-V": 415.2, "Hartree–Fock": 415.7, "MP2": 413.1, "CCSD(T)": 413.2, "ZBL": 594.1, "Kr–C": 502.0, "Molière": 691.0}, {"distance_Å": 0.9, "r²SCAN": 242.9, "LDA": 240.5, "PBE0": 243.3, "ωB97M-V": 243.6, "Hartree–Fock": 245.0, "MP2": 241.6, "CCSD(T)": 241.8, "ZBL": 373.4, "Kr–C": 308.7, "Molière": 423.5}, {"distance_Å": 1.0, "r²SCAN": 146.4, "LDA": 144.0, "PBE0": 146.9, "ωB97M-V": 147.0, "Hartree–Fock": 149.3, "MP2": 144.8, "CCSD(T)": 145.6, "ZBL": 240.9, "Kr–C": 193.8, "Molière": 262.8}, {"distance_Å": 1.1, "r²SCAN": 89.37, "LDA": 87.15, "PBE0": 89.93, "ωB97M-V": 89.9, "Hartree–Fock": 92.93, "MP2": 87.71, "CCSD(T)": 88.79, "ZBL": 158.9, "Kr–C": 123.6, "Molière": 164.7}, {"distance_Å": 1.2, "r²SCAN": 54.73, "LDA": 52.66, "PBE0": 55.39, "ωB97M-V": 55.31, "Hartree–Fock": 58.95, "MP2": 53.25, "CCSD(T)": 54.44, "ZBL": 106.9, "Kr–C": 79.75, "Molière": 104.1}, {"distance_Å": 1.3, "r²SCAN": 33.55, "LDA": 31.63, "PBE0": 34.3, "ωB97M-V": 34.21, "Hartree–Fock": 38.18, "MP2": 32.36, "CCSD(T)": 33.5, "ZBL": 73.26, "Kr–C": 51.94, "Molière": 66.27}, {"distance_Å": 1.4, "r²SCAN": 20.46, "LDA": 18.69, "PBE0": 21.26, "ωB97M-V": 21.2, "Hartree–Fock": 25.3, "MP2": 19.68, "CCSD(T)": 20.61, "ZBL": 51.05, "Kr–C": 34.08, "Molière": 42.43}, {"distance_Å": 1.5, "r²SCAN": 12.24, "LDA": 10.6, "PBE0": 13.06, "ωB97M-V": 13.03, "Hartree–Fock": 17.16, "MP2": 11.82, "CCSD(T)": 12.54, "ZBL": 36.11, "Kr–C": 22.5, "Molière": 27.31}, {"distance_Å": 1.6, "r²SCAN": 6.994, "LDA": 5.471, "PBE0": 7.789, "ωB97M-V": 7.783, "Hartree–Fock": 11.87, "MP2": 6.784, "CCSD(T)": 7.366, "ZBL": 25.89, "Kr–C": 14.93, "Molière": 17.65}, {"distance_Å": 1.8, "r²SCAN": 1.386, "LDA": 0.079, "PBE0": 2.062, "ωB97M-V": 2.045, "Hartree–Fock": 5.567, "MP2": 1.903, "CCSD(T)": 1.81, "ZBL": 13.8, "Kr–C": 6.656, "Molière": 7.461}, {"distance_Å": 2.0, "r²SCAN": -0.95, "LDA": -2.061, "PBE0": -0.418, "ωB97M-V": -0.486, "Hartree–Fock": 2.476, "MP2": -0.453, "CCSD(T)": -0.612, "ZBL": 7.649, "Kr–C": 3.006, "Molière": 3.193}, {"distance_Å": 2.2, "r²SCAN": -1.809, "LDA": -2.75, "PBE0": -1.407, "ωB97M-V": -1.525, "Hartree–Fock": 0.982, "MP2": -1.387, "CCSD(T)": -1.568, "ZBL": 4.37, "Kr–C": 1.372, "Molière": 1.38}], "closest_approach": {"about": "The turning point of a head-on collision with that energy in the centre-of-mass frame, by interpolating each method's energies.", "values": [{"energy_eV": 1, "distance_Å": {"r²SCAN": 1.823, "LDA": 1.749, "PBE0": 1.866, "ωB97M-V": 1.863, "Hartree–Fock": 2.196, "MP2": 1.859, "CCSD(T)": 1.85, "ZBL": 2.765, "Kr–C": 2.281, "Molière": 2.277}, "formulas'_errors_in_%_of_r²SCAN's_distance": {"ZBL": 51.6, "Kr–C": 25.1, "Molière": 24.9}, "of_the_methods_but_Hartree–Fock": {"spread_in_%_of_r²SCAN's_distance": 6.4, "against_ZBL": "all stop the atoms closer together"}}, {"energy_eV": 3, "distance_Å": {"r²SCAN": 1.722, "LDA": 1.67, "PBE0": 1.753, "ωB97M-V": 1.753, "Hartree–Fock": 1.955, "MP2": 1.739, "CCSD(T)": 1.74, "ZBL": 2.339, "Kr–C": 2.001, "Molière": 2.015}, "formulas'_errors_in_%_of_r²SCAN's_distance": {"ZBL": 35.8, "Kr–C": 16.2, "Molière": 17.0}, "of_the_methods_but_Hartree–Fock": {"spread_in_%_of_r²SCAN's_distance": 4.8, "against_ZBL": "all stop the atoms closer together"}}, {"energy_eV": 10, "distance_Å": {"r²SCAN": 1.537, "LDA": 1.51, "PBE0": 1.553, "ωB97M-V": 1.552, "Hartree–Fock": 1.646, "MP2": 1.531, "CCSD(T)": 1.544, "ZBL": 1.908, "Kr–C": 1.699, "Molière": 1.732}, "formulas'_errors_in_%_of_r²SCAN's_distance": {"ZBL": 24.1, "Kr–C": 10.5, "Molière": 12.6}, "of_the_methods_but_Hartree–Fock": {"spread_in_%_of_r²SCAN's_distance": 2.8, "against_ZBL": "all stop the atoms closer together"}}, {"energy_eV": 30, "distance_Å": {"r²SCAN": 1.323, "LDA": 1.31, "PBE0": 1.328, "ωB97M-V": 1.327, "Hartree–Fock": 1.358, "MP2": 1.315, "CCSD(T)": 1.323, "ZBL": 1.555, "Kr–C": 1.431, "Molière": 1.479}, "formulas'_errors_in_%_of_r²SCAN's_distance": {"ZBL": 17.6, "Kr–C": 8.1, "Molière": 11.8}, "of_the_methods_but_Hartree–Fock": {"spread_in_%_of_r²SCAN's_distance": 1.3, "against_ZBL": "all stop the atoms closer together"}}, {"energy_eV": 100, "distance_Å": {"r²SCAN": 1.077, "LDA": 1.073, "PBE0": 1.078, "ωB97M-V": 1.078, "Hartree–Fock": 1.084, "MP2": 1.074, "CCSD(T)": 1.076, "ZBL": 1.217, "Kr–C": 1.148, "Molière": 1.209}, "formulas'_errors_in_%_of_r²SCAN's_distance": {"ZBL": 13.0, "Kr–C": 6.6, "Molière": 12.2}, "of_the_methods_but_Hartree–Fock": {"spread_in_%_of_r²SCAN's_distance": 0.5, "against_ZBL": "all stop the atoms closer together"}}, {"energy_eV": 300, "distance_Å": {"r²SCAN": 0.86, "LDA": 0.858, "PBE0": 0.86, "ωB97M-V": 0.86, "Hartree–Fock": 0.861, "MP2": 0.859, "CCSD(T)": 0.859, "ZBL": 0.949, "Kr–C": 0.906, "Molière": 0.972}, "formulas'_errors_in_%_of_r²SCAN's_distance": {"ZBL": 10.4, "Kr–C": 5.4, "Molière": 13.1}, "of_the_methods_but_Hartree–Fock": {"spread_in_%_of_r²SCAN's_distance": 0.2, "against_ZBL": "all stop the atoms closer together"}}, {"energy_eV": 1000, "distance_Å": {"r²SCAN": 0.65, "LDA": 0.649, "PBE0": 0.65, "ωB97M-V": 0.65, "Hartree–Fock": 0.65, "ZBL": 0.695, "Kr–C": 0.668, "Molière": 0.727}, "formulas'_errors_in_%_of_r²SCAN's_distance": {"ZBL": 7.0, "Kr–C": 2.7, "Molière": 11.8}, "of_the_methods_but_Hartree–Fock": {"spread_in_%_of_r²SCAN's_distance": 0.1, "against_ZBL": "all stop the atoms closer together"}}, {"energy_eV": 3000, "distance_Å": {"r²SCAN": 0.4757, "LDA": 0.4753, "PBE0": 0.4756, "ωB97M-V": 0.4758, "Hartree–Fock": 0.4757, "ZBL": 0.4995, "Kr–C": 0.4822, "Molière": 0.521}, "formulas'_errors_in_%_of_r²SCAN's_distance": {"ZBL": 5.0, "Kr–C": 1.4, "Molière": 9.6}, "of_the_methods_but_Hartree–Fock": {"spread_in_%_of_r²SCAN's_distance": 0.1, "against_ZBL": "all stop the atoms closer together"}}]}, "momentum_transfer_cross_section": {"about": "The classical scattering integral of 1 − cos θ over the impact area, at that energy in the centre-of-mass frame, by our own quadrature. A calculated curve counts only where it's positive, so the pair's attraction is left out. The nuclear stopping is the energy that the moving atom loses to one at rest, integrated over the impact area, and so is that area times half its loss in a head-on collision. It's for the elements' mean masses, and leaves out electronic stopping.", "values": [{"energy_eV": 100, "area_Å²": {"r²SCAN": 4.16, "LDA": 4.12, "PBE0": 4.17, "ωB97M-V": 4.17, "MP2": 4.12, "CCSD(T)": 4.15, "ZBL": 5.38, "Kr–C": 4.73, "Molière": 5.18}, "formulas'_errors_in_%_of_r²SCAN's_area": {"ZBL": 29.5, "Kr–C": 13.8, "Molière": 24.5}, "nuclear_stopping": {"Cu on W": {"energy_in_the_laboratory_eV": 135, "eV_Å²": {"r²SCAN": 214.0, "ZBL": 277.0}}, "W on Cu": {"energy_in_the_laboratory_eV": 389, "eV_Å²": {"r²SCAN": 618.0, "ZBL": 800.0}}}}, {"energy_eV": 300, "area_Å²": {"r²SCAN": 2.71, "LDA": 2.7, "PBE0": 2.71, "ωB97M-V": 2.71, "MP2": 2.7, "CCSD(T)": 2.71, "ZBL": 3.34, "Kr–C": 3.03, "Molière": 3.44}, "formulas'_errors_in_%_of_r²SCAN's_area": {"ZBL": 23.2, "Kr–C": 11.8, "Molière": 26.8}, "nuclear_stopping": {"Cu on W": {"energy_in_the_laboratory_eV": 404, "eV_Å²": {"r²SCAN": 418.0, "ZBL": 515.0}}, "W on Cu": {"energy_in_the_laboratory_eV": 1168, "eV_Å²": {"r²SCAN": 1210.0, "ZBL": 1490.0}}}}, {"energy_eV": 1000, "area_Å²": {"r²SCAN": 1.58, "LDA": 1.58, "PBE0": 1.58, "ωB97M-V": 1.58, "ZBL": 1.85, "Kr–C": 1.71, "Molière": 2.01}, "formulas'_errors_in_%_of_r²SCAN's_area": {"ZBL": 17.1, "Kr–C": 7.9, "Molière": 26.9}, "nuclear_stopping": {"Cu on W": {"energy_in_the_laboratory_eV": 1346, "eV_Å²": {"r²SCAN": 813.0, "ZBL": 952.0}}, "W on Cu": {"energy_in_the_laboratory_eV": 3893, "eV_Å²": {"r²SCAN": 2350.0, "ZBL": 2750.0}}}}, {"energy_eV": 3000, "area_Å²": {"r²SCAN": 0.895, "LDA": 0.893, "PBE0": 0.894, "ωB97M-V": 0.895, "ZBL": 0.996, "Kr–C": 0.925, "Molière": 1.1}, "formulas'_errors_in_%_of_r²SCAN's_area": {"ZBL": 11.3, "Kr–C": 3.4, "Molière": 22.5}, "nuclear_stopping": {"Cu on W": {"energy_in_the_laboratory_eV": 4037, "eV_Å²": {"r²SCAN": 1380.0, "ZBL": 1540.0}}, "W on Cu": {"energy_in_the_laboratory_eV": 11679, "eV_Å²": {"r²SCAN": 3990.0, "ZBL": 4440.0}}}}]}, "electronic_states": {"about": "In r²SCAN. The screening is the energy as a share of the bare nuclei's repulsion. The spin is the excess of electrons with one spin over those with the other, or 2S. Where S² is well over S(S + 1), the determinant mixes several spin states, and its spin needn't be the true ground state's. Other methods' spins are given where their lowest configuration's differs. A dipole is positive if the second atom's end is. The next configuration's energy is over the lowest's, and is given only where one that was run lies within 1 eV. It has to differ in its numbers of σ, π, δ or φ electrons, or of doubly filled orbitals.", "values": [{"distance_Å": 0.35, "screening": 0.086, "electrons": "36 σ, 43 π, 20 δ, 4 φ", "spin": 1, "S²": 0.81, "highest_filled_level_eV": -5.06, "dipole_D": -2.05, "spin_in_other_methods": {"Hartree–Fock": 3}, "next_configuration_eV": 0.08, "starts_tried": 12}, {"distance_Å": 0.4, "screening": 0.0662, "electrons": "36 σ, 43 π, 20 δ, 4 φ", "spin": 1, "S²": 0.76, "highest_filled_level_eV": -5.55, "dipole_D": 1.15, "next_configuration_eV": 0.99, "starts_tried": 10}, {"distance_Å": 0.45, "screening": 0.052, "electrons": "36 σ, 43 π, 20 δ, 4 φ", "spin": 1, "S²": 0.76, "highest_filled_level_eV": -4.87, "dipole_D": 1.69, "next_configuration_eV": 0.72, "starts_tried": 11}, {"distance_Å": 0.5, "screening": 0.0414, "electrons": "37 σ, 42 π, 20 δ, 4 φ", "spin": 3, "S²": 3.76, "highest_filled_level_eV": -4.83, "dipole_D": 1.25, "spin_in_other_methods": {"PBE0": 1, "ωB97M-V": 1, "Hartree–Fock": 1}, "next_configuration_eV": 0.0, "starts_tried": 18}, {"distance_Å": 0.6, "screening": 0.0265, "electrons": "37 σ, 42 π, 20 δ, 4 φ", "spin": 3, "S²": 3.76, "highest_filled_level_eV": -4.59, "dipole_D": 4.39, "starts_tried": 19}, {"distance_Å": 0.7, "screening": 0.0167, "electrons": "38 σ, 42 π, 19 δ, 4 φ", "spin": 3, "S²": 3.77, "highest_filled_level_eV": -4.99, "dipole_D": 3.2, "next_configuration_eV": 0.91, "starts_tried": 17}, {"distance_Å": 0.8, "screening": 0.0107, "electrons": "38 σ, 42 π, 19 δ, 4 φ", "spin": 3, "S²": 3.77, "highest_filled_level_eV": -4.42, "dipole_D": 3.13, "next_configuration_eV": 0.85, "starts_tried": 26}, {"distance_Å": 0.9, "screening": 0.00707, "electrons": "38 σ, 42 π, 19 δ, 4 φ", "spin": 3, "S²": 3.77, "highest_filled_level_eV": -4.21, "dipole_D": 3.19, "spin_in_other_methods": {"MP2": 5}, "next_configuration_eV": 0.52, "starts_tried": 28}, {"distance_Å": 1.0, "screening": 0.00474, "electrons": "38 σ, 42 π, 19 δ, 4 φ", "spin": 3, "S²": 3.78, "highest_filled_level_eV": -4.11, "dipole_D": 3.11, "spin_in_other_methods": {"MP2": 5}, "next_configuration_eV": 0.26, "starts_tried": 22}, {"distance_Å": 1.1, "screening": 0.00318, "electrons": "39 σ, 42 π, 18 δ, 4 φ", "spin": 5, "S²": 8.76, "highest_filled_level_eV": -4.64, "dipole_D": 2.1, "spin_in_other_methods": {"LDA": 3}, "next_configuration_eV": 0.01, "starts_tried": 23}, {"distance_Å": 1.2, "screening": 0.00213, "electrons": "39 σ, 42 π, 18 δ, 4 φ", "spin": 5, "S²": 8.76, "highest_filled_level_eV": -4.62, "dipole_D": 2.09, "next_configuration_eV": 0.34, "starts_tried": 24}, {"distance_Å": 1.3, "screening": 0.00141, "electrons": "39 σ, 42 π, 18 δ, 4 φ", "spin": 5, "S²": 8.77, "highest_filled_level_eV": -4.57, "dipole_D": 2.05, "next_configuration_eV": 0.71, "starts_tried": 17}, {"distance_Å": 1.4, "screening": 0.000927, "electrons": "39 σ, 42 π, 18 δ, 4 φ", "spin": 5, "S²": 8.77, "highest_filled_level_eV": -4.54, "dipole_D": 1.97, "next_configuration_eV": 0.87, "starts_tried": 17}, {"distance_Å": 1.5, "screening": 0.000594, "electrons": "39 σ, 42 π, 18 δ, 4 φ", "spin": 5, "S²": 8.77, "highest_filled_level_eV": -4.52, "dipole_D": 1.82, "starts_tried": 18}, {"distance_Å": 1.6, "screening": 0.000362, "electrons": "39 σ, 42 π, 18 δ, 4 φ", "spin": 5, "S²": 8.77, "highest_filled_level_eV": -4.53, "dipole_D": 1.58, "starts_tried": 17}, {"distance_Å": 1.8, "screening": 8.08e-05, "electrons": "39 σ, 42 π, 18 δ, 4 φ", "spin": 5, "S²": 8.77, "highest_filled_level_eV": -4.46, "dipole_D": 1.06, "starts_tried": 17}, {"distance_Å": 2.0, "screening": -6.15e-05, "electrons": "39 σ, 42 π, 18 δ, 4 φ", "spin": 5, "S²": 8.77, "highest_filled_level_eV": -4.37, "dipole_D": 0.69, "next_configuration_eV": 0.99, "starts_tried": 17}, {"distance_Å": 2.2, "screening": -0.000129, "electrons": "39 σ, 42 π, 18 δ, 4 φ", "spin": 5, "S²": 8.78, "highest_filled_level_eV": -4.38, "dipole_D": 0.54, "next_configuration_eV": 0.92, "starts_tried": 17}]}, "convergence_with_the_basis": [{"distance_Å": 0.5, "r²SCAN_eV": {"double_zeta": 2594.3, "triple_zeta": 2557.7, "quadruple_zeta": 2552.6}, "triple_over_quadruple_in_%": 0.2}, {"distance_Å": 0.9, "r²SCAN_eV": {"double_zeta": 247.4, "triple_zeta": 242.9, "quadruple_zeta": 242.1}, "triple_over_quadruple_in_%": 0.3}, {"distance_Å": 1.3, "r²SCAN_eV": {"double_zeta": 34.13, "triple_zeta": 33.55, "quadruple_zeta": 33.29}, "triple_over_quadruple_in_%": 0.8}, {"distance_Å": 1.8, "r²SCAN_eV": {"double_zeta": 1.484, "triple_zeta": 1.386, "quadruple_zeta": 1.358}, "triple_over_quadruple_in_%": 2.1}], "against_VASP": {"about": "How close VASP's PAW files can come. These are other runs than those above: r²SCAN without spin and with Fermi smearing of 0.3 eV, for the pair and its atoms, so that both codes treat spin and occupations alike. The values are free energies. VASP had its PBE-made files, a cubic box of 11 Å and the stated cutoff. Its error is against PySCF with all electrons, and includes those of its frozen cores, its overlapping spheres, its cutoff and its box, and that of PySCF's basis. The box's reached 3.5% in tests with Cs, at 3 eV. VASP's error is given as a percentage only where the all-electron repulsion is over 3 eV. A null is a run that didn't converge or finish, as VASP's may not where its spheres overlap far.", "values": [{"distance_Å": 1.0, "all_electrons_eV": 144.2, "VASP_eV": {"Cu and W at 400 eV": 73.87, "Cu_pv and W_sv at 400 eV": 168.8, "Cu_sv_GW and W_sv_GW at 900 eV": 174.6}, "error_in_%": {"Cu and W at 400 eV": -48.8, "Cu_pv and W_sv at 400 eV": 17.1, "Cu_sv_GW and W_sv_GW at 900 eV": 21.1}}, {"distance_Å": 1.1, "all_electrons_eV": 87.12, "VASP_eV": {"Cu and W at 400 eV": 46.05, "Cu_pv and W_sv at 400 eV": 100.2, "Cu_sv_GW and W_sv_GW at 900 eV": 100.0}, "error_in_%": {"Cu and W at 400 eV": -47.1, "Cu_pv and W_sv at 400 eV": 15.0, "Cu_sv_GW and W_sv_GW at 900 eV": 14.8}}, {"distance_Å": 1.2, "all_electrons_eV": 52.69, "VASP_eV": {"Cu and W at 400 eV": 29.09, "Cu_pv and W_sv at 400 eV": 60.42, "Cu_sv_GW and W_sv_GW at 900 eV": 57.33}, "error_in_%": {"Cu and W at 400 eV": -44.8, "Cu_pv and W_sv at 400 eV": 14.7, "Cu_sv_GW and W_sv_GW at 900 eV": 8.8}}, {"distance_Å": 1.3, "all_electrons_eV": 31.74, "VASP_eV": {"Cu and W at 400 eV": 18.7, "Cu_pv and W_sv at 400 eV": 37.14, "Cu_sv_GW and W_sv_GW at 900 eV": 33.2}, "error_in_%": {"Cu and W at 400 eV": -41.1, "Cu_pv and W_sv at 400 eV": 17.0, "Cu_sv_GW and W_sv_GW at 900 eV": 4.6}}, {"distance_Å": 1.4, "all_electrons_eV": 18.87, "VASP_eV": {"Cu and W at 400 eV": 11.98, "Cu_pv and W_sv at 400 eV": 22.86, "Cu_sv_GW and W_sv_GW at 900 eV": 19.34}, "error_in_%": {"Cu and W at 400 eV": -36.5, "Cu_pv and W_sv at 400 eV": 21.1, "Cu_sv_GW and W_sv_GW at 900 eV": 2.5}}, {"distance_Å": 1.5, "all_electrons_eV": 10.86, "VASP_eV": {"Cu and W at 400 eV": 7.325, "Cu_pv and W_sv at 400 eV": 13.63, "Cu_sv_GW and W_sv_GW at 900 eV": 11.04}, "error_in_%": {"Cu and W at 400 eV": -32.6, "Cu_pv and W_sv at 400 eV": 25.5, "Cu_sv_GW and W_sv_GW at 900 eV": 1.6}}, {"distance_Å": 1.6, "all_electrons_eV": 5.788, "VASP_eV": {"Cu and W at 400 eV": 3.997, "Cu_pv and W_sv at 400 eV": 7.442, "Cu_sv_GW and W_sv_GW at 900 eV": 5.856}, "error_in_%": {"Cu and W at 400 eV": -30.9, "Cu_pv and W_sv at 400 eV": 28.6, "Cu_sv_GW and W_sv_GW at 900 eV": 1.2}}, {"distance_Å": 1.8, "all_electrons_eV": 0.413, "VASP_eV": {"Cu and W at 400 eV": -0.033, "Cu_pv and W_sv at 400 eV": 0.767, "Cu_sv_GW and W_sv_GW at 900 eV": 0.403}}, {"distance_Å": 2.0, "all_electrons_eV": -1.759, "VASP_eV": {"Cu and W at 400 eV": -1.847, "Cu_pv and W_sv at 400 eV": -1.693, "Cu_sv_GW and W_sv_GW at 900 eV": -1.776}}, {"distance_Å": 2.2, "all_electrons_eV": -2.46, "VASP_eV": {"Cu and W at 400 eV": -2.464, "Cu_pv and W_sv at 400 eV": -2.438, "Cu_sv_GW and W_sv_GW at 900 eV": -2.469}}, {"distance_Å": 2.4, "all_electrons_eV": -2.485, "VASP_eV": {"Cu and W at 400 eV": -2.47, "Cu_pv and W_sv at 400 eV": -2.467, "Cu_sv_GW and W_sv_GW at 900 eV": -2.485}}]}, "notes_on_the_results": {"doubts": ["At 1, 1.8 Å a coupled-cluster amplitude is over 0.25, so one determinant describes the pair poorly, and MP2 and CCSD(T) are less sure there."]}, "run_times": ["a free atom's levels in PySCF, in r²SCAN and then Hartree–Fock, to choose its frozen core, 2 runs (1 atoms): 3 to 18 s each on 16 vCPUs (AMD EPYC).", "all-electron runs of a free atom in PySCF: a search of its configurations in r²SCAN, and then LDA, PBE0, ωB97M-V, Hartree–Fock, MP2 and CCSD(T), 2 runs (1 atoms): 24 to 366 s each on 16 vCPUs (AMD EPYC, Intel Xeon).", "all-electron runs of the pair at each distance in PySCF: a search of its configurations in r²SCAN, and then LDA, PBE0, ωB97M-V, Hartree–Fock, MP2 and CCSD(T) (2 atoms): 8,968 s on 32 vCPUs (Intel Xeon).", "a search of the pair's configurations, in all-electron Hartree–Fock in PySCF (2 atoms): 7,104 s on 16 vCPUs (Intel Xeon).", "all-electron runs of a free atom in PySCF, from each high-spin filling of its s and d orbitals: r²SCAN, LDA, PBE0, ωB97M-V, Hartree–Fock, MP2 and CCSD(T), 2 runs (1 atoms): 27 to 236 s each on 16 vCPUs (AMD EPYC, Intel Xeon).", "all-electron r²SCAN single points without spin in PySCF, of the pair and its atoms (2 atoms): 377 s on 16 vCPUs (Intel Xeon)."]}